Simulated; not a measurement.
{"formula": "SrIrAl", "space_group": "P4/nmm", "property": "optical response and colour of a metal", "method": {"name": "r²SCAN", "program": "dft", "known_error": "In our tests on 21 metals, its reflectance near 633 nm missed the measured one by 4 percentage points in the median, but by 19 to 28 in copper, TiN and AuAl₂, and in an earlier test by 38 in VN."}, "notes": ["The spectrum is that of independent particles, without local fields or spin–orbit coupling. The free electrons' damping isn't calculated, but taken as 0.1 eV. The transitions between bands are smeared by 0.1 eV, and their lifetimes, which would smooth peaks and dips, are left out.", "A reflectance is a flat surface's at normal incidence, and the colour is that of its mirror reflection in daylight. They and ε are means over polarisations. The film is free-standing and has that mean ε, and the sunlight is AM1.5G. The sphere is far smaller than the wavelength, and a value for a range is a mean over photon energy. The dip is the lowest clear local minimum from 390 to 750 nm, and its place is only rough.", "The lowest plasmon is taken as the first energy at which ε₁ rises through zero with an ε₂ under 2, or under 5 if that zero is sharp. The strongest peak of energy loss can lie far higher."], "values": {"unscreened_plasma_energy_of_free_electrons_eV": 3.55, "least_unscreened_plasma_energy_over_polarisations_eV": 1.96, "polarisation_of_plasmon_and_onset": "across c", "lowest_plasmon_eV": 6.22, "interband_onset_eV": null, "reflectance_percent": {"450 nm": 54, "550 nm": 52, "633 nm": 57, "650 nm": 58}, "permittivity_at_633_nm": {"ε1": -0.16, "ε2": 17}, "dip_in_reflectance": {"wavelength_nm": 550, "reflectance_percent": 52}, "interband_ε2": {"0.5 eV": 48, "0.75 eV": 32, "1 eV": 32, "1.25 eV": 34, "1.5 eV": 20, "2 eV": 17, "3 eV": 13, "5 eV": 4.7}, "plasmonic_quality_−ε1/ε2_at_633_nm": 0.01, "colour_CIELAB": {"L*": 78, "a*": 2, "b*": 0, "C*": 2}, "sunlight_absorbed_by_an_opaque_piece_percent": 41, "daylight_through_a_10_nm_film_percent": 27, "width_of_hyperbolic_range_eV": 0.0, "absorption_of_a_small_sphere_in_water_um2_per_um3": {"400 to 700 nm": 19, "700 to 1350 nm": 4.3}, "mean_interband_ε2_from_800_to_2500_nm": 32}, "structure": {"origin_choice": 2, "cell": {"a": 4.225, "c": 7.6}, "sites": [["Sr", "2c", 0.25, 0.25, 0.3407], ["Ir", "2c", 0.25, 0.25, 0.8201], ["Al", "2a", 0.75, 0.25, 0]], "relaxed_in": "r²SCAN", "starting_structure": "a calculated one from the Alexandria database"}, "ground_state": {"method": "r²SCAN", "program": "dft", "energy_above_hull_meV_per_atom": 33, "magnetic_order": "none"}, "notes_on_the_results": {"notes": ["The free electrons' plasma energy is 3.55 eV (4.1 across c and 2.0 along c). The plasmon is given for light polarised across c, where the crystal conducts best. With the transitions between bands, the lowest plasmon lies at 6.22 eV, where that polarisation's ε₁ rises through zero and ε₂, with the free electrons' part, is 1.8. By axis, the lowest plasmons are: 6.22 eV across c and none under 8 eV (a zero at 0.31 eV is too damped) along c.", "For light polarised across c, the ε₂ of the transitions between bands is already over 1 at 0.3 eV, the lowest energy that is looked at, so no onset is given. A clear window, in which it stays under 1 just above the plasmon, is looked for only where the plasmon lies under 5 eV.", "At 633 nm, by axis, ε is −6.3 + 13i across c and 12 + 27i along c. Depending on the polarisation, it reflects 58% across c and 54% along c, a contrast of 5 points by the unrounded values.", "Between 0.5 and 5 eV, a small sphere of it in water absorbs with its most prominent peak at 4.44 eV, where its cross-section for each volume is 108 μm² per μm³ and ε is −3.2 + 3.3i for the polarisation that absorbs most. The sphere's plasmon needs ε₁ near −3.5 and a small ε₂.", "From 0.31 eV to 2.70 eV, ε₁ is negative for one polarisation and positive for another, and that is the widest of several such stretches. But to count as hyperbolic it has to be larger in size than ε₂ in both, and no such range is 0.05 eV wide. Within that stretch it comes nearest at 1.60 eV, where ε is −17 + 17i across c and 17 + 15i along c."]}, "run_times": {"this_property": ["r²SCAN single point with independent-particle optics (6 atoms, 400 k-points, 100-point k-mesh for the optics, 91 bands, k·p interpolation between the k-points): 47 s on 4 vCPUs (AMD EPYC)."]}}